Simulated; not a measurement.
{"formula": "Rb3La3NpSe8", "space_group": "R-3m", "property": "refractive index and optical absorption", "method": {"name": "r²SCAN+rVV10 by independent particles, moved to HSE06's gap, without excitons, local fields, phonons or spin–orbit coupling", "program": "dft", "known_error": "We have no test on magnets, and in our tests on 54 other crystals with direct gaps over 1.2 eV, it missed the refractive index measured below the gap by 3% on average."}, "notes": ["Spin–orbit coupling, which is left out, splits a partly filled f shell, and may change the gap and this spectrum markedly.", "The onsets share the error of HSE06's gap. We have no test on such magnets, and in our tests on four magnetic dioxides of actinides HSE06 missed the measured gap by 0.3 eV on average.", "The remaining notes are on the crystal's structure and ground state.", "A partly filled 5f shell has several states in r²SCAN, and a calculation can end in one that is up to 0.1 eV per atom above the lowest, with another gap and another ranking of the magnetic orders.", "The ground state's moments on neptunium are the spins alone, without the orbital moments that spin–orbit coupling brings. The real moments on neptunium, and their order, may be quite different, or they may vanish.", "r²SCAN puts the filled 5f levels of neptunium too high and the empty ones too low, so the real gap may be much wider than r²SCAN's.", "With spin–orbit coupling a gap in r²SCAN+rVV10 is usually too narrow, so it needn't be nearer the real one than the gap without.", "r²SCAN+rVV10 can choose the wrong magnetic order, or give one to a crystal that really has none."], "caution": "Some of these results are doubtful; see the notes after them.", "values": {"refractive_index_at_long_wavelengths": 2.17, "electronic_permittivity": 4.71, "refractive_index_at_589_nm": 2.29, "refractive_index_at_589_nm_by_polarisation": {"across c": 2.36, "along c": 2.15}, "birefringence_at_long_wavelengths": 0.161, "birefringence_at_589_nm": 0.215, "abbe_number": null, "onset_of_direct_absorption_at_1_per_μm_eV": 2.64, "onset_above_band_gap_eV": 0.11, "onset_of_direct_absorption_at_10_per_μm_eV": 3.82, "direct_absorption_at_589_nm_per_μm": 0, "efficiency_of_an_ideal_solar_cell_0.5_μm_thick_by_direct_absorption_percent": 7.5}, "structure": {"cell": {"a": 8.748, "c": 23.907}, "sites": [["Rb", "9d", 0.5, 0, 0.5], ["La", "9e", 0.5, 0, 0], ["Np", "3a", 0, 0, 0], ["Se", "6c", 0, 0, 0.2652], ["Se", "18h", 0.158, 0.842, 0.065]], "relaxed_in": "r²SCAN+rVV10", "starting_structure": "a calculated one from the Alexandria database"}, "ground_state": {"method": "r²SCAN+rVV10", "program": "dft", "energy_above_hull_meV_per_atom": 23, "magnetic_order": "antiferromagnetic", "kind_of_order_is_decided_in_this_method": false}, "notes_on_the_results": {"notes": ["Every transition is moved up by 1.03 eV, which makes the least direct gap 2.53 eV, as in HSE06. That is also its band gap.", "The transition across r²SCAN+rVV10's least direct gap is forbidden or nearly so: its Kane energy 2|p|²/m is under 0.01 eV. The first transition at that point whose mean Kane energy is 1 eV or more lies 1.49 eV higher.", "Some polarisation reaches 1 per μm at 2.60 eV, and at 2.89 eV all of them do, a spread of 0.29 eV. By axis, it is first reached at 2.62 eV across c and 2.85 eV along c. In between, the strongest absorption falls back to 0.43 per μm, at 2.76 eV.", "Up to 10 eV, the mean ε₂, smoothed by 0.1 eV, has peaks of 5.7 at 5.3 eV, 4.7 at 6.0 eV and 7.7 at 7.4 eV.", "The mean index rises by 0.1339 from 656 to 486 nm, for an Abbe number of 9.7, which doesn't count, since the crystal absorbs at or near those wavelengths.", "Sunlight (AM1.5G) offers 5.9 mA/cm² above the band gap of 2.53 eV, of which a film 500 nm thick on a mirror, with no reflection at its front, absorbs 3.7. With only the radiative loss of a perfect absorber with that gap, a film's efficiency would be 7.5%.", "In a magnet one shift for all transitions is crude, and those within an ion's own shell, which colour many such crystals, are missing. With Np, spin–orbit coupling could lower the edge by anything from almost nothing to about 1.2 eV, and no value from this spectrum is corrected for that. If p, d or f levels of Np form a band edge, spin–orbit coupling mixes them, which can brighten a weak or forbidden transition, though not one that parity forbids, and can shrink the spread between polarisations. r²SCAN+rVV10 misplaces the f levels of La and Np, so the transitions from or to them are unreliable.", "The order of its spins splits polarisations that the given structure makes alike, so the spread of the onsets is unsure, and the birefringence may owe something to that order.", "The remaining notes are on the crystal's structure and ground state.", "The magnetic order is undecided, since the orders that were compared may have ended in different structures or states.", "The ground state's band edges weren't searched for again with spin–orbit coupling, so its gap with that may be too wide."]}, "run_times": {"this_property": ["HSE06 single point with band energies, 2 runs (30 atoms, 4 k-points, bands at 3 k-points, spin-polarised): 13 to 16 min each on 32 vCPUs (Intel Xeon).", "PBEsol+U single point, 2 runs (30 atoms, 3 k-points, spin-polarised): 29 s to 2.3 min each on 4 vCPUs (Intel Xeon).", "PBEsol+U single point (30 atoms, 3 k-points, spin-polarised): 90 s on 16 vCPUs (Intel Xeon).", "PBEsol+U search for the lowest filling of the orbitals (30 atoms, 3 k-points, spin-polarised, light settings): 3.4 min on 4 vCPUs (Intel Xeon).", "r²SCAN+rVV10 single point with independent-particle optics, 2 runs (30 atoms, 64 k-points, spin-polarised): 7.8 min (1 k-point for the optics, 157 empty bands) and 2.1 h (275 empty bands, k·p interpolation between the k-points) on 16 vCPUs (Intel Xeon).", "Together these used 52 vCPU-hours."]}}